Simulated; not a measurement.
{"what": "Modifying a surface, as before an etch: O replaced by 2 Cl, on bare amorphous Al₂O₃", "coverage": "8 exchanges in the cell, which is 7.2 per nm²", "series": "The coverage changes, through 1, 3, 6 and 8 in the cell.", "method": "Plane-wave PAW DFT in our DFT code, with a smooth cutoff centred on 570 eV, a Γ-centred 2×2 mesh, a dipole correction, and Gaussian smearing of 0.02 eV, extrapolated to zero. Slabs and gases were relaxed in r²SCAN+rVV10. RPBE, rev-vdW-DF2 and HSE06 are single points on the r²SCAN+rVV10 structures and lattice, and of those only rev-vdW-DF2 has dispersion. The cell keeps the untreated lattice, so a modified layer can be strained. Energies have no zero-point, thermal or spin–orbit terms, and none is a barrier. Each slab's energy had a search for lower electronic states, spin-polarised ones included (a lighter one in HSE06). Each gas is the lowest of a few shapes, in each functional's own lowest spin, which needn't be the measured ground state.", "starting_surface": "Al₃₆H₆O₅₇, over 110.9 Å². The slab was cut from a glass that the learned potential PET-MAD-S 1.6 quenched from the melt, and that r²SCAN+rVV10 relaxed to zero stress. Its lower part is held, and carries three split water molecules. That potential placed the water, and annealed the slab, and r²SCAN+rVV10 then chose among several forms. This is one patch of 1.1 nm² of one glass, whose sites differ from each other and from other patches'.", "search": "Basin hopping with short anneals, on the learned potentials PET-MAD-XS and PET-MAD-S (1.6), which have no spin, tried 13,913 structures, with the added atoms on the surface, in its bonds and beneath it. From the lowest, 400 more were tried on another learned potential. In at least one round the lowest there didn't count, as part of its layer had come off or stood too high. The lowest structures at a neighbouring coverage (after a further search) and with other added elements were also tried here, first on a learned potential. The surface's own atoms could move, but none was added or lost beyond the exchange, which fixes only the net composition. A structure didn't count if a molecule had come off, if two like added atoms had bonded, if one lay among the held atoms, or if it stood over 6 Å above the starting top. DFT calculated 20 of them and relaxed 20, with PET-MAD-S choosing the optimiser's steps. The lowest in this cell needn't be the real surface's form, nor one that it can reach.", "known_errors": "This surface's values haven't been checked against measurements. On elemental metals, r²SCAN+rVV10 overbound 14 measured adatoms by a mean 12% of their bonds (0.41 eV), and RPBE erred by 5%. Against nine measured enthalpies of reactions among main-group gases, the bare electronic energies were off by a mean 2% (0.16 eV) in r²SCAN+rVV10, 8% in RPBE, 5% in rev-vdW-DF2 and 2% in HSE06. Against four of tungsten's fluorides, which also lack spin–orbit coupling, r²SCAN+rVV10 overbound by a mean 7% (0.9 eV). Removal energies haven't been checked against measurements, and aren't etch rates. They can jump by several eV between coverages, with how well the hole heals. Of about 1,600 whose remaining atoms another calculation also reached, a fifth were over 10% lower with the rest in its lowest known form. RPBE's removal energies can be far below the others'. In one test each on Si, TiN and HfO₂, relaxing the slabs in RPBE at its own volume raised them by 1, 5 and 19% (up to 0.65 eV), which closed under a fifth of that difference. A second search, twice as hard and from another seed, ended over 0.05 eV a cell above or below the first in 3 of 78 plain overlayers, and in 33 of 76 rebuilt layers. Those 33 differed by a median 3% of the mean reaction energy (0.04 eV), and four by over 10%. On the same structures and one k-point, VASP differed from our DFT code by a mean 0.7% in both 173 reaction energies (0.01 eV) and 100 removal energies (0.03 eV). Lower structures can still have been missed. A rebuilt layer's shift of levels depends on the structure that its search ended in, which all the methods share. In 76 such layers a second search moved it by a mean 22% (0.24 eV) in r²SCAN+rVV10, and by up to 2 eV, with a change of sign. It moved 78 plain overlayers' shifts by a mean 4%, and seven of those by 0.05 to 0.5 eV.", "lowest_structure_in_r²SCAN+rVV10": "Back bonds broken in the cell, besides those of the atoms that were exchanged: 7. Added atoms that lie beneath a neighbour: 4. Atoms other than H, N, O, S and halogens that lie over 1.2 Å from the starting places that they best match: 8 Al (up to 7.4 Å; 2 lifted by over 1.5 Å, and at most 5.6). With so many moved, another matching of the atoms could give far fewer broken and new bonds. New bonds among the surface's own atoms: 9 Al–O.", "reaction_energies_eV (negative is downhill)": [{"reaction": "O(surface) + 2 HCl(g) → 2 Cl(surface) + H₂O(g)", "mean_from_the_starting_surface": {"r²SCAN+rVV10": -0.62, "RPBE": -0.38, "rev-vdW-DF2": -0.59, "HSE06": -0.48}, "methods_on_its_sign": "they agree", "mean_from_6_to_8_in_the_cell": {"r²SCAN+rVV10": 0.13, "RPBE": -0.02, "rev-vdW-DF2": 0.09, "HSE06": 0.11}}, {"reaction": "O(surface) + Cl₂(g) → 2 Cl(surface) + 1/2 O₂(g)", "mean_from_the_starting_surface": {"r²SCAN+rVV10": -0.06, "RPBE": 0.17, "rev-vdW-DF2": 0.11, "HSE06": 0.18}, "methods_on_its_sign": "they disagree"}], "taking_off_an_atom": {"about": "The energy to take one atom of the surface into the gas, alone or with ligands from within 5 Å. PET-MAD-S ranked up to 12 unlike atoms that have enough within that reach, mostly with only their own and the nearest others, and DFT relaxed what the easiest of those left behind. That had no further search, so each value is an upper bound on its reaction's energy in this cell. A lone atom was taken from a modified site. Bonds and moves are net changes, since a like atom can drop into the hole. Only these products were tried.", "from_this_surface": [{"leaves_as": "AlCl₃(g)", "its_unpaired_electrons_in_r²SCAN+rVV10": 0, "energy_eV": {"r²SCAN+rVV10": 1.0, "RPBE": 0.27, "rev-vdW-DF2": 0.89, "HSE06": 0.61}, "methods_on_the_sign": "they agree", "bonds_cut": {"Al–Cl": 2}, "its_ligands": "It had 3 of its 3 ligands already.", "atoms_tried": 3, "largest_move_of_the_rest_Å": 0.78}]}, "the_modified_layer": {"about": "All in r²SCAN+rVV10, as means over each group. For the surface's own atoms, two numbers are the values before and after the modification. Bonds are judged by distance. A back bond joins two of the starting surface's atoms, other than H and terminal groups, and counts as broken once it's 25% longer or another atom has gone into it. ICOHP (more negative for a stronger covalent bond, and not a bond energy) and the bond order ICOBI come from our DFT code's own, still provisional projection, and compare only between bonds of the same elements. Bader's charges are left out where their basins are in doubt. Löwdin's depend on the projection, and show only trends.", "added_atoms": [{"atoms": "6 Cl, bonded to 2 Al", "height_over_those_Å": 1.03, "Bader_charge_e": -0.83, "Löwdin_charge_e": -0.17, "Cl–Al": {"length_Å": 2.322, "range_Å": [2.21, 2.43], "ICOHP_eV": -4.57, "ICOBI": 0.53}}, {"atoms": "6 Cl, bonded to 1 Al", "height_over_those_Å": 1.64, "Bader_charge_e": -0.82, "Löwdin_charge_e": -0.27, "Cl–Al": {"length_Å": 2.093, "ICOHP_eV": -7.39, "ICOBI": 0.89}}, {"atoms": "3 Cl, bonded to 2 Al, with at least one of those over 0.6 Å above it", "height_over_those_Å": -0.16, "Bader_charge_e": -0.84, "Löwdin_charge_e": -0.17, "Cl–Al": {"length_Å": 2.31, "range_Å": [2.21, 2.43], "ICOHP_eV": -4.51, "ICOBI": 0.53}}, {"atoms": "1 Cl, bonded to 1 Al, with at least one of those over 0.6 Å above it", "height_over_those_Å": -1.41, "Bader_charge_e": -0.82, "Löwdin_charge_e": -0.3, "Cl–Al": {"length_Å": 2.086, "ICOHP_eV": -7.17, "ICOBI": 0.91}}], "lowest_and_highest_added_atom_over_the_starting_top_Å": [-1.14, 5.77], "mean_distance_to_the_nearest_like_added_atom_Å": {"Cl": 3.29}, "the_surface's_atoms": [{"atoms": "3 Al, bonded to 1 Cl of the added atoms", "rise_Å": -0.29, "Bader_charge_e": [2.58, 2.57], "change_of_Löwdin_charge_e": -0.14, "back_bonds_an_atom": {"before": 4.0, "kept": 2.3, "broken": 0.3, "lost_in_the_exchange": 1.3, "new": {"O": 1.3}}, "kept_back_bonds": {"to": "O", "length_Å": [1.771, 1.816], "ICOHP_eV": [-6.11, -5.68], "ICOBI": [0.561, 0.529]}}, {"atoms": "5 Al, bonded to 2 Cl of the added atoms", "rise_Å": 0.28, "Bader_charge_e": [2.57, 2.54], "change_of_Löwdin_charge_e": -0.25, "back_bonds_an_atom": {"before": 4.0, "kept": 2.0, "broken": 0.4, "lost_in_the_exchange": 1.6, "new": {"O": 0.6}}, "kept_back_bonds": {"to": "O", "length_Å": [1.809, 1.801], "ICOHP_eV": [-5.52, -5.58], "ICOBI": [0.507, 0.534]}}, {"atoms": "1 Al, bonded to 3 Cl of the added atoms", "rise_Å": 1.21, "Bader_charge_e": [2.56, 2.53], "change_of_Löwdin_charge_e": -0.34, "back_bonds_an_atom": {"before": 4.0, "kept": 2.0, "broken": 1.0, "lost_in_the_exchange": 1.0}, "kept_back_bonds": {"to": "O", "length_Å": [1.743, 1.815], "ICOHP_eV": [-6.18, -5.13], "ICOBI": [0.577, 0.492]}}, {"atoms": "1 lifted Al, bonded to 4 Cl of the added atoms", "rise_Å": 5.59, "Bader_charge_e": [2.58, 2.47], "change_of_Löwdin_charge_e": -0.45, "back_bonds_an_atom": {"before": 4.0, "kept": 0.0, "broken": 2.0, "lost_in_the_exchange": 2.0}}, {"atoms": "1 lifted Al, bonded to 5 Cl of the added atoms", "rise_Å": 5.12, "Bader_charge_e": [2.58, 2.48], "change_of_Löwdin_charge_e": -0.5, "back_bonds_an_atom": {"before": 4.0, "kept": 0.0, "broken": 1.0, "lost_in_the_exchange": 3.0}}], "broken_back_bonds_in_the_cell": 7}, "levels_eV": {"about": "The edges are the highest filled and lowest empty levels on the mesh, from the vacuum over the top face. The whole slab's are often states of its untreated back, so the upper half's take only levels with a third or more of their weight above about the starting slab's middle, and can jump by 1 eV or more as a level crosses that share. They are a thin slab's, which may be surface states, and aren't the bulk's ionisation energy or electron affinity.", "edges": {"r²SCAN+rVV10": {"before": {"whole_slab": [-7.21, -2.87], "upper_half": [-7.21, -2.87]}, "after": {"whole_slab": [-8.34, -4.48], "upper_half": [-8.34, -3.55]}}, "HSE06": {"before": {"whole_slab": [-8.04, -2.64], "upper_half": [-8.04, -2.64]}, "after": {"whole_slab": [-8.98, -4.32], "upper_half": [-8.98, -3.52]}}}, "rise_of_the_vacuum_level_over_the_held_atoms'_potential": {"r²SCAN+rVV10": 1.84, "RPBE": 1.83, "rev-vdW-DF2": 1.72, "HSE06": 1.87}}, "other_structures": {"others_that_r²SCAN+rVV10_relaxed_to_within_0.01_to_0.2_eV_a_cell": 3, "some_with_other_sites_or_bonds (which needn't be the next lowest)": [{"r²SCAN+rVV10_energy_above_this_one_eV_a_cell": 0.27, "added_atoms": "7 Cl bonded to 2 Al; 5 Cl bonded to 1 Al; 3 Cl bonded to 1 Al, with at least one of those over 0.6 Å above it; 1 Cl bonded to 2 Al, with at least one of those over 0.6 Å above it. Broken bonds of the surface's own: 7. New ones: 9."}]}, "structure": {"about": "Relaxed in r²SCAN+rVV10, in Cartesian Å, and without its 55 deepest atoms.", "cell": [[10.363, 0.0, 0.0], [-0.074, 10.699, 0.0], [0.0, 0.0, 30.0]], "added": ["Cl 3.59 0.27 17.86", "Cl 0.22 1.18 17.04", "Cl 10.17 4.50 16.79", "Cl 2.53 2.41 15.22", "Cl 1.91 9.62 14.93", "Cl 6.84 4.21 14.16", "Cl 9.30 1.91 14.15", "Cl 4.78 6.77 13.66", "Cl 0.63 4.43 13.56", "Cl 8.43 6.96 12.37", "Cl 1.28 1.21 12.07", "Cl 3.08 4.24 11.61", "Cl 1.21 7.91 11.55", "Cl 8.34 0.69 11.50", "Cl 5.14 1.71 11.14", "Cl 5.79 9.02 10.95"], "others": ["Al 2.18 0.45 16.34", "Al 0.36 3.01 15.45", "Al 7.53 4.91 12.31", "Al 10.11 2.92 12.09", "Al 4.67 5.80 11.83", "O 8.76 3.98 11.56", "O 6.15 5.04 11.15", "O 3.81 6.81 10.68", "O 0.40 5.52 10.47", "Al 2.12 5.96 10.46", "Al 9.73 7.03 10.36", "O 0.11 2.91 10.29", "Al 7.60 10.00 10.07", "O 8.86 8.80 9.89", "Al 9.47 4.33 9.82", "Al 0.82 1.43 9.70", "O 1.08 10.34 9.49", "Al 6.24 4.47 9.42", "O 8.55 6.00 9.42", "Al 4.60 7.74 9.37", "Al 4.20 1.98 9.25", "O 7.71 3.42 9.11", "O 2.49 1.64 9.10", "Al 10.24 9.24 8.92", "O 4.78 3.58 8.75", "O 0.39 7.55 8.73", "O 5.36 6.00 8.70", "O 3.12 8.62 8.70", "O 2.55 5.79 8.67", "O 7.27 0.28 8.59", "Al 2.67 10.47 8.59", "O 4.49 0.35 8.39", "O 9.84 1.34 8.29", "Al 8.13 1.93 8.17", "O 5.78 8.45 8.09", "Al 2.03 7.35 8.05"]}, "beyond_DFT": {"method": "The RPA is exact exchange and the random-phase approximation's correlation on PBEsol's orbitals, in our DFT code, as single points without spin on the r²SCAN+rVV10 structures, and rSE adds renormalised single excitations. The slabs have one shifted k-point, or 2×2 where that needed a large correction, and 10 Å or more of vacuum, and the response a cutoff of 200 eV, with our DFT code's own corrections for the mesh and that cutoff. A 2×2 mesh moved three such energies by at most 2%, and six with large corrections by 1 to 22% (about 0.02 eV at most). 400 eV moved three on Si(100) by about 1%. These values haven't been checked against measurements.", "k_mesh": "1×1", "reaction": "O(surface) + 2 HCl(g) → 2 Cl(surface) + H₂O(g)", "mean_from_the_starting_surface_eV": {"RPA": -0.45, "RPA+rSE": -0.49}}, "run_times": ["r²SCAN+rVV10 relaxation of the starting surface in our DFT code, with other functionals' single points (99 atoms): 1,185 s on 16 vCPUs (Intel Xeon).", "r²SCAN+rVV10 relaxations of a gas in our DFT code, with other functionals' single points, 5 runs (2 to 4 atoms): 64 to 800 s each on 8 vCPUs (AMD EPYC).", "relaxations with the treatment undone, on the learned potential PET-MAD-S (1.6): 139 s on 16 vCPUs (AMD EPYC).", "HSE06 single points in our DFT code, from r²SCAN+rVV10's states (99 atoms): 407 s on 32 vCPUs (Intel Xeon).", "basin hopping on the learned potentials PET-MAD-XS and PET-MAD-S (1.6), 3 runs (107 atoms): 3,124 to 5,589 s each on 16 vCPUs (AMD EPYC).", "random changes to structures, with no calculation, 2 runs: 9 to 10 s each on 4 vCPUs (AMD EPYC).", "relaxations with a learned potential, and not DFT, 4 runs (107 atoms): 3 to 25 s each on one shared H100.", "r²SCAN+rVV10 relaxations of a coverage's candidates in our DFT code, with other functionals' single points (107 atoms): 3,997 s on 16 vCPUs (Intel Xeon).", "r²SCAN+rVV10 relaxations of the surfaces that products leave behind, in our DFT code, with other functionals' single points (103 atoms): 334 s on 16 vCPUs (AMD EPYC).", "HSE06 single points in our DFT code, from r²SCAN+rVV10's states (107 atoms): 46 s on one H100.", "the RPA on PBEsol's orbitals, in our DFT code, 4 runs (2 to 107 atoms): 12 to 61 s each on one H100."]}